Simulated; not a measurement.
{"formula": "Y2MgIn3", "space_group": "Fmmm", "property": "orbital make-up of the electronic states", "method": {"name": "r²SCAN, with Löwdin's projections of the states", "program": "our DFT code", "known_error": "In our tests on 61 crystals, our DFT code and VASP agreed within 0.05 eV on a centre and 1 point on a share nine times in ten, but another choice of orbitals often changes a share by 10 to 60% of itself, and typically moves a centre by 0.1 eV, or by 0.3 for an early metal's d and 0.7 for a metal's p."}, "notes": ["Our DFT code projects the states on free atoms' orbitals, made orthogonal by Löwdin's method, and our own script averages over energy, so counts and shares are approximate.", "A shell's centre is the mean energy of the middle 80% of its filled states, over all its element's atoms, and its marks are the means around their 10% and 90% points. Its count includes its share of the bonds, so a formally empty shell has one too.", "Energies are from the Fermi level, and states are counted down to −17 eV. A shell may have gaps between its marks, so its centre is a mean and needn't be a level. Weight in a distant band can pull a mark far out, and the centre too.", "Densities of states are of both spins, and are converged to about 5%, except beside narrow peaks and in dips. Those at the Fermi level are averaged over about 0.1 eV, so beside a steep edge they take in its tail.", "The rest of the states lies in shells that aren't named, such as most elements' outer s, or in no orbital, as between the atoms. Most metals' empty p shells aren't projected on, so their neighbours' counts and shares take in part of that weight.", "The d shell of Y is wide enough to take in part of the neighbours' states, so its weight in the filled states and at the Fermi level can be too high.", "These states are calculated without spin–orbit coupling, which would split In 5p."], "structure": {"cell": {"a": 7.17, "b": 9.848, "c": 17.036}, "sites": [["Y", "8f", 0.25, 0.25, 0.25], ["Y", "8g", 0.2479, 0, 0], ["Mg", "8i", 0, 0, 0.3326], ["In", "8i", 0, 0, 0.1681], ["In", "16m", 0, 0.2475, 0.4158]], "relaxed_in": "r²SCAN", "starting_structure": "a calculated one from the Alexandria database"}, "values": {"filled_shells": {"Y 4d": {"electrons_per_atom": 2.2, "centre_eV": -1.72, "lower_mark_eV": -5.4, "upper_mark_eV": -0.2}, "In 5s": {"electrons_per_atom": 1.1, "centre_eV": -6.06, "lower_mark_eV": -8.0, "upper_mark_eV": -2.9}, "In 5p": {"electrons_per_atom": 2.5, "centre_eV": -2.51, "lower_mark_eV": -6.1, "upper_mark_eV": -0.7}}, "states_at_the_fermi_level_per_eV_per_atom": 0.49, "mean_states_per_eV_per_atom_in_ranges_from_the_fermi_level": {"−1.5 to 0 eV": 0.54, "−0.3 to 0 eV": 0.62, "0 to 0.3 eV": 0.37, "0 to 1.5 eV": 0.4}, "shares_at_the_fermi_level_percent": {"Y 4d": 63, "In 5p": 27, "In 5s": 2, "the rest": 8}, "states_at_the_fermi_level_per_eV_per_atom_of_its_element": {"Y 4d": 0.93, "In 5s": 0.021, "In 5p": 0.26}}, "ground_state": {"method": "r²SCAN", "program": "our DFT code", "energy_above_hull_meV_per_atom": 35, "magnetic_order": "none"}, "notes_on_the_results": {"notes": ["Within 1.5 eV of the Fermi level the density of states, per eV and atom and averaged over about 0.1 eV, is highest (0.75) at the lower end of that range. Within 1.5 eV of the Fermi level it is lowest (0.33) at +0.85 eV."]}, "run_times": {"this_property": ["Our DFT code, r²SCAN single point with density of states (12 atoms, 7×7×7 k-mesh, 12×12×12 k-mesh for the density of states): 51 s on 16 vCPUs (AMD EPYC)."]}}